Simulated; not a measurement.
{"formula": "PtTe2", "space_group": "Cmcm", "property": "optical response and colour of a metal", "method": {"name": "r²SCAN+rVV10", "program": "dft", "known_error": "In our tests on 21 metals, its reflectance near 633 nm missed the measured one by 4 percentage points in the median, but by 19 to 28 in copper, TiN and AuAl₂, and in an earlier test by 38 in VN."}, "notes": ["The spectrum is that of independent particles, without local fields or spin–orbit coupling. The free electrons' damping isn't calculated, but taken as 0.1 eV. The transitions between bands are smeared by 0.1 eV, and their lifetimes, which would smooth peaks and dips, are left out.", "A reflectance is a flat surface's at normal incidence, and the colour is that of its mirror reflection in daylight. They and ε are means over polarisations. The film is free-standing and has that mean ε, and the sunlight is AM1.5G. The sphere is far smaller than the wavelength, and a value for a range is a mean over photon energy.", "The lowest plasmon is taken as the first energy at which ε₁ rises through zero with an ε₂ under 2, or under 5 if that zero is sharp. The strongest peak of energy loss can lie far higher. Over 8 eV ε₁ often grazes zero, so the plasmon can be many eV wide, and another zero could have counted. Its energy hasn't been tested against measurement."], "values": {"unscreened_plasma_energy_of_free_electrons_eV": 5.66, "least_unscreened_plasma_energy_over_polarisations_eV": 2.19, "polarisation_of_plasmon_and_onset": "along c", "lowest_plasmon_eV": 18.27, "interband_onset_eV": null, "reflectance_percent": {"450 nm": 62, "550 nm": 64, "633 nm": 65, "650 nm": 66}, "permittivity_at_633_nm": {"ε1": -6.5, "ε2": 22}, "interband_ε2": {"0.5 eV": 15, "0.75 eV": 22, "1 eV": 29, "1.25 eV": 34, "1.5 eV": 33, "2 eV": 21, "3 eV": 11, "5 eV": 7.5}, "plasmonic_quality_−ε1/ε2_at_633_nm": 0.3, "colour_CIELAB": {"L*": 84, "a*": 0, "b*": 2, "C*": 2}, "sunlight_absorbed_by_an_opaque_piece_percent": 34, "daylight_through_a_10_nm_film_percent": 23, "width_of_hyperbolic_range_eV": 0.67, "absorption_of_a_small_sphere_in_water_um2_per_um3": {"400 to 700 nm": 14, "700 to 1350 nm": 2.6}, "mean_interband_ε2_from_800_to_2500_nm": 28}, "measured": ["Measured on PtTe2 (P-3m1): plasma energy 3.43 eV (in the basal plane, 10 K, Drude-Lorentz fit to infrared conductivity).", "Measured on PtTe2 (P-3m1): plasma energy 3.43 eV (in the basal plane, at 10 K, from infrared reflectivity, on a single crystal)."], "structure": {"cell": {"a": 3.993, "b": 12.808, "c": 5.81}, "sites": [["Pt", "4c", 0, 0.1675, 0.25], ["Te", "4c", 0, 0.531, 0.25], ["Te", "4c", 0, 0.8049, 0.25]], "relaxed_in": "r²SCAN+rVV10", "starting_structure": "a calculated one from the Alexandria database"}, "ground_state": {"method": "r²SCAN+rVV10", "program": "dft", "energy_above_hull_meV_per_atom": 69, "magnetic_order": "none"}, "notes_on_the_results": {"notes": ["The free electrons' plasma energy is 5.66 eV (2.8 along a, 2.2 along b and 9.1 along c). The plasmon is given for light polarised along c, where the crystal conducts best. That polarisation's ε₁ first rises through zero at 7.11 eV, but with an ε₂ of 2.5 that is too damped to count as a plasmon. With such a loss a zero counts only if its width is under a fifth of its energy, and this one's width is 2.84 eV. The lowest zero that is sharp, or has little loss, is the plasmon at 18.27 eV.", "Up to 8 eV, the mean ε₂ of the transitions between bands has a local peak of 34 at 1.3 eV. For light polarised along c, the ε₂ of the transitions between bands is already over 1 at 0.3 eV, the lowest energy that is looked at, so no onset is given. A clear window, in which it stays under 1 just above the plasmon, is looked for only where the plasmon lies under 5 eV.", "At 633 nm, by axis, ε is 2.1 + 28i along a, 2.9 + 24i along b and −25 + 13i along c. Depending on the polarisation, it reflects 58% along a, 54% along b and 84% along c, a contrast of 29 points by the unrounded values.", "The absorption of a small sphere of it in water has no strong, clear peak between 0.5 and 5 eV, but rises to 73 μm² per μm³ by 5 eV. The sphere's plasmon needs ε₁ near −3.5 and a small ε₂.", "From 0.42 eV to 1.09 eV the crystal is hyperbolic: ε₁ is negative for one polarisation and positive for another, and in both larger in size than ε₂. The loss matters least at 0.60 eV, where ε is 24 + 18i along a, 28 + 13i along b and −196 + 69i along c. Its lower end is set by the positive ε₁, and just beyond it ε is 12 + 13i along b. Its upper end is set by the positive ε₁, and just beyond it ε is 32 + 32i along b.", "The remaining notes are on the crystal's structure and ground state.", "The crystal lies 69 meV per atom above another structure of this formula, a measured one (COD 1537197) in space group P-3m1."]}, "run_times": {"this_property": ["r²SCAN+rVV10 single point with independent-particle optics (6 atoms, 384 k-points, 103 bands, k·p interpolation between the k-points): 2.0 min on 4 vCPUs (Intel Xeon)."]}}